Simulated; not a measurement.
{"formula": "CaTi2Ir2", "space_group": "I4/mmm", "property": "relaxed structure and formation energy", "method": {"name": "r²SCAN", "program": "dft", "known_error": "On alloys and other crystals with few anions or none in our tests, it missed measured formation enthalpies by 0.05 eV per atom and volumes by 1.5% on average. Its competing phases and elements may have used one too. Put on one zero, their energies agreed within 0.13 meV per atom in nine of ten, but about one magnetic run in fifty ended in another state."}, "notes": ["A learned potential took the relaxation's first steps, and DFT finished it. No distortion of lower symmetry was looked for, except any that an order of spins or orbitals brings, so the crystal may be unstable against one.", "The values with spin–orbit coupling rest on a further run, with no atom moved. All the others leave it out.", "The hull is built from a list of measured and predicted phases of these elements, in the same method. Most of those were relaxed by a learned potential and then loosely by DFT, which in a few left the potential's cell as it was.", "In our tests the cohesive energies of 22 transition metals missed by 0.4 eV per atom on average, and a compound carries its elements' errors in proportion.", "The states at the Fermi level are averaged over about 0.1 eV.", "The formation energy is relative to fcc Ca, ω-Ti (lower in r²SCAN than its usual form) and fcc Ir.", "Our list of phases has no other structure of this formula, so none was compared."], "structure": {"cell": {"a": 4.226, "c": 10.849}, "sites": [["Ca", "2a", 0, 0, 0], ["Ti", "4d", 0, 0.5, 0.25], ["Ir", "4e", 0, 0, 0.3801]], "relaxed_in": "r²SCAN", "before_relaxation": {"source": "a calculated one from the Open Quantum Materials Database", "space_group": "I4/mmm", "cell": {"a": 4.227, "c": 10.895}, "sites": [["Ca", "2a", 0, 0, 0], ["Ti", "4d", 0, 0.5, 0.25], ["Ir", "4e", 0, 0, 0.3798]]}}, "values": {"formation_energy_eV_per_atom": -0.793, "energy_above_hull_meV_per_atom": 0, "cohesive_energy_eV_per_atom": 5.93, "band_gap_eV": 0.0, "states_at_fermi_level_per_eV_per_atom": 0.8, "unenhanced_sommerfeld_coefficient_mJ_per_K2_per_mol_of_atoms": 1.89, "density_g_per_cm3": 8.92, "volume_Å3_per_atom": 19.38, "magnetic_order": "none", "formation_energy_with_spin_orbit_eV_per_atom": -0.792, "band_gap_with_spin_orbit_eV": 0.0, "states_at_fermi_level_with_spin_orbit_per_eV_per_atom": 0.66, "dimensions_of_bonding": 3, "is_polar": false, "nearest_neighbours_Å": {"Ti–Ir": 2.54, "Ca–Ir": 3.26}, "neighbours": {"Ca": "8 Ir at 3.26 Å and 8 Ti at 3.44 Å", "Ti": "4 Ir at 2.54 Å, 4 Ti at 2.99 Å and 4 Ca at 3.44 Å [distorted cuboctahedron]", "Ir": "4 Ti at 2.54 Å, 1 Ir at 2.60 Å and 4 Ca at 3.26 Å"}, "lowest_mixture_of_other_formulas": [{"formula": "TiIr", "space_group": "Cmmm", "share_of_atoms": 0.8, "formation_energy_eV_per_atom": -0.957, "structure_is_from": "OQMD"}, {"formula": "Ca", "share_of_atoms": 0.2}], "energy_above_that_mixture_meV_per_atom": -27}, "notes_on_the_results": {"notes": ["The relaxed crystal is itself among the listed phases, one from OQMD.", "No lower state came from starting with parallel or opposed spins."]}, "run_times": {"relaxation_and_ground_state": ["The learned potential PET-MAD, first guess at the structure, which DFT may not use (5 atoms): 11 s on 4 vCPUs (Intel Xeon).", "r²SCAN single point, 17 runs: from 7 s (5 atoms, 400 k-points, light settings) to 36 s (10 atoms, 200 k-points, spin-polarised, light settings) on 4 vCPUs (AMD EPYC), summing to 4.2 min.", "r²SCAN relaxation (5 atoms, 400 k-points, 5 steps): 15 s on 4 vCPUs (AMD EPYC).", "r²SCAN single point with band energies (5 atoms, 512 k-points, bands at 187 k-points): 18 s on 4 vCPUs (AMD EPYC).", "r²SCAN single point with density of states (5 atoms, 243 k-points, 1,944-point k-mesh for the density of states): 11 s on 4 vCPUs (AMD EPYC).", "r²SCAN+SOC single point with density of states (5 atoms, 243 k-points, 1,944-point k-mesh for the density of states): 9 s on 16 vCPUs (AMD EPYC).", "Together these used 23 vCPU-minutes."]}}